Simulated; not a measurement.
{"property": "adsorption energy beyond DFT", "adsorbate": "AlCl3", "adsorbate_name": "aluminium trichloride", "adsorbate_formula": "AlCl3", "surface": "bare Al(111)", "series": ["Adsorption of the methylaluminium chlorides on bare Al(111), changing the number of Cl", "Adsorption of compounds of Al on bare Al(111), changing the ligands", "Adsorption of AlCl3 on the close-packed faces of bare metals, changing the metal"], "definition": "The energy of the slab with one adsorbate, less those of the relaxed clean slab and the free adsorbate, so that a negative one means binding. It has no zero-point, thermal or spin–orbit term.", "slab": "The slab was cut from the bulk crystal, with 4 atomic layers. The lowest 2 are held at the bulk's places. Its cell has 64 Al, and one adsorbate on one side, which is 0.91 per nm².", "structures": "A value beyond DFT is from single points on r²SCAN+rVV10's lattice and structures, and not at its own minimum. The structure with the adsorbate is the lowest found in which it stays whole, from poses that learned potentials proposed. Its Al is bonded to 1 Al of the surface; 2 of its Cl are each bonded to 1 Al of the surface.", "methods": {"RPA": "Exact exchange and the RPA's correlation on PBEsol's orbitals, with PAW, cutoffs of 570 eV for the orbitals and 200 eV for the response, and the DFT code's own corrections for that cutoff and for the mesh. It takes the whole slab, without spin, in a cell 24 Å high, with a shifted 2×2 mesh, and the free adsorbate in a box. The slab has Fermi–Dirac smearing of 0.1 eV.", "the functionals": "Plane-wave PAW DFT, with a dipole correction and Gaussian smearing of 0.2 eV, extrapolated to none. r²SCAN+rVV10 relaxed the slabs at a cutoff of 570 eV with a shifted 2×2 mesh, and their energies are single points with a Γ-centred 3×3 mesh. rev-vdW-DF2 and vdW-DF2 each relaxed the lowest structure and its references again, with no search of its own (so a looser form may be lower in it) and with the slab scaled to its own lattice, at 510 eV (570 for vdW-DF2). The free adsorbate is in a box, at Γ with 0.01 eV of smearing. The DFT code's cutoffs are the middle of a smooth edge, and its single points have its search for lower electronic states. The slab's runs have no spin."}, "known_errors": {"beyond DFT": "This sort of face and adsorbate is unchecked against measurements. Against 16 measured energies of NH₃ and small organic molecules on Cu, Ag, Au and Pt, RPA erred by 0.12 eV (18%) on average, and missed our marks for changes between like cases; r²SCAN+rVV10 erred by 0.22 eV (31%) in the same cases. In tests of convergence alone, a finer mesh or a higher response cutoff moved the RPA by 0.01 eV (1%) on average.", "the functionals": "Against 16 measured energies of NH₃ and small organic molecules on Cu, Ag, Au and Pt, r²SCAN+rVV10 failed our check. It missed them by 0.22 eV on average (31% of their mean), always binding too strongly, and changes between like cases by 0.22 eV (42%). The other methods' errors in the energies were 11% in rev-vdW-DF2, 34% in vdW-DF2 and 55% in RPBE (4 cases). None of those adsorbates had Al or Cl. Against the RPA on its own structures, on Cu, Ru, Mo and TiN, r²SCAN+rVV10 bound molecules more strongly by 0.42 eV on average (44%, in 38 cases), and atoms and radicals by 0.45 eV (12%, in 17). rev-vdW-DF2 did so by 21% and 13%. In 70 random cases, two searches that were at least as thorough as this one differed by over 0.05 eV in five (by up to 1.2 eV, or about 50%), and in a sixth only one of them found a minimum with the molecule whole. So a lower structure is missed in a few per cent or more. In 25 cases, 1.3 to 2 times the area moved the energy by 0.02 eV on average (1%), and 0.19 at most. On ten metallic faces two more held layers moved CO's and O's energies by 0.06 eV on average (2%), and by 0.13 at most."}, "notes": ["The energies count from a single molecule, but its vapour can be largely dimers or larger clusters, from which it would bind less strongly."], "adsorption_energy_eV": {"RPA": -0.92, "r²SCAN+rVV10": -1.22, "rev-vdW-DF2": -1.3, "vdW-DF2": -0.98}, "agreement": "All the methods agree on the sign.", "structure": {"about": "In Å, from the slab's nearest atom, with z along the outward normal.", "cell_ang": [[11.281, 0.0, 0.0], [-5.641, 9.77, 0.0], [0.0, 0.0, 28.0]], "adsorbate": ["Al -2.09 -0.46 2.35", "Cl 0.01 0.28 2.52", "Cl -1.69 -2.65 2.52", "Cl -3.25 0.22 3.97"], "nearest_atoms_of_the_slab": ["Al 0.00 0.00 0.00", "Al -1.44 -2.50 0.00", "Al -2.87 -0.01 -0.09", "Al 1.38 2.44 -0.25", "Al -2.87 -4.92 -0.25", "Al -4.29 -2.47 -0.21", "Al -1.45 2.45 -0.21", "Al 2.80 -0.02 -0.20", "Al -0.02 -4.92 -0.20", "Al 1.37 -2.46 -0.20"]}, "run_times": ["the RPA on PBEsol's orbitals, in the DFT code, 2 runs (64 to 68 atoms): 133 to 157 s each on one H200.", "the RPA on PBEsol's orbitals, for the free adsorbate, in the DFT code (4 atoms): 21 s on one H100."]}